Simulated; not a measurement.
{"formula": "Ba2Mg2CuP3", "space_group": "P6_3/mmc", "property": "relaxed structure and formation energy", "method": {"name": "r²SCAN", "program": "dft", "known_error": "On compounds other than oxides and halides in our tests, it missed measured formation enthalpies by 0.06 eV per atom and volumes by 1.6% on average. Its competing phases and elements may have used any of our builds. Put on one zero, their energies agreed within 0.13 meV per atom in nine of ten, but about one magnetic run in fifty ended in another state."}, "notes": ["A learned potential took the relaxation's first steps, and DFT finished it. No distortion of lower symmetry was looked for, except any that an order of spins or orbitals brings, so the crystal may be unstable against one.", "The hull is built from a list of measured and predicted phases of these elements, in the same method. Most of those were relaxed by a learned potential and then loosely by DFT, which in a few left the potential's cell as it was.", "In our tests the cohesive energies of 22 transition metals missed by 0.4 eV per atom on average, and a compound carries its elements' errors in proportion.", "A label such as P1 counts that element's sites, in the structure's order.", "The formation energy is relative to bcc Ba, hcp Mg, fcc Cu and black P (measured enthalpies usually start from red P or else from white P, which lies higher).", "Our list of phases has no other structure of this formula, so none was compared."], "caution": "Some of these results are doubtful; see the notes after them.", "structure": {"cell": {"a": 4.305, "c": 24.349}, "sites": [["Ba", "4e", 0, 0, 0.1573], ["Mg", "4f", "1/3", "2/3", 0.5384], ["Cu", "2c", "1/3", "2/3", 0.25], ["P", "2d", "1/3", "2/3", 0.75], ["P", "4f", "1/3", "2/3", 0.0699]], "relaxed_in": "r²SCAN", "before_relaxation": {"source": "a calculated one, made by putting other elements into a structure from the Materials Project or the Crystallography Open Database and relaxing it with the learned potential PET-OMat", "space_group": "P6_3/mmc", "cell": {"a": 4.327, "c": 24.448}, "sites": [["Ba", "4e", 0, 0, 0.1566], ["Mg", "4f", "1/3", "2/3", 0.5382], ["Cu", "2c", "1/3", "2/3", 0.25], ["P", "2d", "1/3", "2/3", 0.75], ["P", "4f", "1/3", "2/3", 0.0699]]}}, "values": {"formation_energy_eV_per_atom": -1.032, "energy_above_hull_meV_per_atom": 7, "cohesive_energy_eV_per_atom": 3.73, "band_gap_eV": 0.62, "gap_is_direct": false, "least_direct_gap_eV": 1.23, "density_g_per_cm3": 4.08, "volume_Å3_per_atom": 24.43, "magnetic_order": "none", "dimensions_of_bonding": 3, "is_polar": false, "nearest_neighbours_Å": {"Cu–P": 2.49, "Mg–P": 2.6, "Ba–P": 3.27}, "neighbours": {"Ba": "6 P (3 at 3.27 and 3 at 3.36 Å) and 3 Cu at 3.36 Å [BaP₆ octahedron, angles 80 to 99°]", "Mg": "4 P (3 at 2.60 and 1 at 2.64 Å) [MgP₄ tetrahedron]", "Cu": "3 P at 2.49 Å [CuP₃ trigonal plane]", "P1": "3 Cu at 2.49 Å and 6 Ba at 3.36 Å", "P2": "4 Mg (3 at 2.60 and 1 at 2.64 Å) and 3 Ba at 3.27 Å"}, "shortest_distances_of_other_pairs_Å": {"Mg–Mg": 3.11, "Ba–Mg": 3.82}, "lowest_mixture_of_other_formulas": [{"formula": "BaMg2P2", "space_group": "P-3m1", "share_of_atoms": 0.625, "formation_energy_eV_per_atom": -1.131, "structure_is_from": "the Materials Project"}, {"formula": "BaCuP", "space_group": "P6_3/mmc", "share_of_atoms": 0.375, "formation_energy_eV_per_atom": -0.886, "structure_is_from": "the Materials Project"}], "energy_above_that_mixture_meV_per_atom": 7}, "notes_on_the_results": {"notes": ["With a gap as narrow as this crystal's, r²SCAN can put the wrong valley lowest, as it does in Ge.", "Through its 6 P, Ba shares a face with 1 Ba, edges with 6 Ba, 3 Mg and 3 Cu, and corners with 6 Ba (Ba–P–Ba 137°), 6 Mg and 3 Cu. Through its 4 P, Mg shares edges with 3 Ba and 3 Mg, and corners with 6 Ba and 6 Mg (Mg–P–Mg 112°). Through its 3 P, Cu shares edges with 6 Ba, and corners with 6 Ba and 6 Cu (Cu–P–Cu 120°).", "No moments survive from a start with parallel spins.", "The band gap is indirect, from Γ to L. The least direct gap lies at Γ.", "At its size, the gap in r²SCAN is typically 20 to 40% too narrow, by our tests, and can be under half the real one."]}, "run_times": {"relaxation_and_ground_state": ["The learned potential PET-MAD, first guess at the structure, which DFT may not use (16 atoms): 10 s on 4 vCPUs (Intel Xeon).", "r²SCAN single point, 3 runs (16 atoms): from 12 s (27 k-points, spin-polarised) to 31 s (200 k-points) on 4 vCPUs (AMD EPYC), summing to 62 s.", "r²SCAN relaxation (16 atoms, 98 k-points, 5 steps): 11 s on 16 vCPUs (AMD EPYC).", "r²SCAN single point with band energies (16 atoms, 98 k-points, bands at 63 k-points): 10 s on 16 vCPUs (AMD EPYC).", "r²SCAN single point with band energies, 2 runs (16 atoms, 98 k-points): 14 s (bands at 23 k-points) and 27 s (bands at 19 k-points) on 4 vCPUs (AMD EPYC).", "Together these used 13 vCPU-minutes."]}}